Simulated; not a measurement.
{"title": "HF turning OH into H₂O, with H₂O as the proton's relay, on hydroxylated β-Ga₂O₃(010), with 5.8 terminal OH and 5.8 bridging OH per nm²", "sort": "an anion's removal by an acid", "process": "chemical etching, by neutral molecules or atoms in a vacuum, with no ions, light or solvent", "equation": "*Ga + *OH + HF(g) + H₂O(g) → *Ga–F + H₂O(g) + H₂O(g)", "notation": "A star marks an atom that is bound to the rest of the solid, a dot a dangling bond, and (g) one molecule or atom in the gas.", "surface": "hydroxylated β-Ga₂O₃(010), with 5.8 terminal OH and 5.8 bridging OH per nm².", "molecules": ["HF, hydrogen fluoride", "H₂O, water"], "series": [{"series": "A molecule parts over two of the surface's atoms (the proton's relay: H₂O; the surface: hydroxylated β-Ga₂O₃(010), with 5.8 terminal OH and 5.8 bridging OH per nm²; the atoms to which its halves are drawn: Ga and OH)", "what_changes": "the etchant", "here": "HF"}, {"series": "A molecule parts over two of the surface's atoms (the etchant: HF; the surface: hydroxylated β-Ga₂O₃(010), with 5.8 terminal OH and 5.8 bridging OH per nm²; the atoms to which its halves are drawn: Ga and OH)", "what_changes": "the proton's relay", "here": "H₂O"}, {"series": "A molecule parts over two of the surface's atoms (the etchant: HF; the proton's relay: H₂O; the atoms to which its halves are drawn: a cation and OH)", "what_changes": "the surface and its site", "here": "hydroxylated β-Ga₂O₃(010), with 5.8 terminal OH and 5.8 bridging OH per nm²; Ga and OH"}], "method": {"slab": "The slab was cut from the bulk crystal, with 6 planes, of which the lowest 2 are held. Water was split on it, at places that were sought with the learned potential PET-MAD and ranked in r²SCAN+rVV10. Its back has the same ending, which is held too. For this record DFT relaxed all but the 64 held atoms of the slab's 168 (Ga₄₈H₃₂O₈₈), in a periodic cell of 11.59 by 12.21 Å at 104° (1.37 nm²) that is 27.5 Å high. The cell's sides and the held atoms' places were set beforehand, with our DFT code, another plane-wave PAW code.", "dft": "Plane-wave PAW DFT in VASP 6.6.1, with a cutoff of 500 eV, the Γ point alone, Gaussian smearing of 0.01 eV and a dipole correction. Each gas is one molecule in a box, at the same cutoff. The PAW datasets are VASP's F_GW_new, Ga_d, H_GW and O_GW_new, whose projectors are applied in real space on slabs. Structures were converged on r²SCAN+rVV10's own forces, to 0.03 eV/Å unless a doubt says otherwise, by our optimiser, in which a learned potential only chooses the next point. Each energy is then a single point from a fresh start, with its total moment held at a whole number. Where a closed shell on a slab had orbitals that polarise easily, or a narrow gap, a start with opposed moments was tried too, and a triplet if that won, if the gap was narrow or, in r²SCAN+rVV10, if one atom had filled and empty levels close together. A molecule with a small gap was tried at other total moments. Other methods began from r²SCAN+rVV10's moments, and on a slab kept an open shell's total. The lowest state is given, and that search can miss a lower one. The values in HSE06-D3(BJ), rev-vdW-DF2 and RPBE are such single points on r²SCAN+rVV10's structures, and not those methods' own minima or saddles. RPBE has no dispersion term, so can put a state that dispersion binds, as it does a large adsorbed molecule, far too high. Short launches in RPBE start each run, seed its spins, and print the charges of r²SCAN+rVV10's orbitals, which they then hold still. Their energies and forces, of which VASP can warn, aren't used. HSE06's exact exchange is on VASP's coarser grid (PRECFOCK = Fast), which by an estimate puts about 1% of such cases off by 0.02 to 0.05 eV, or over 10% of a small value.", "search": "Paths were searched with the potential PET-MAD (PET-MAD-S 1.6, learned from r²SCAN without spin), with D3(BJ) added. From 16 choices of reacting atoms it relaxed 179 poses with the bonds half made, tried to climb from 28 of them to saddles, and drove the bonds from 16 other starts, and found 25 paths, repeats included. The choices were of these sorts: over two bonded atoms; over two atoms that aren't bonded. 8 of the lowest paths were then tried in DFT. The record gives one that runs downhill from the gas if there is one, and otherwise the lowest, preferring those without side reactions. Each saddle has a negative curvature in DFT, and was followed down on both sides. A lower path, or another reaction altogether, may exist. Any barrier between the gas and the path's start wasn't searched for in DFT. Beside those counts, a second search from 40 new starts, with another learned potential, offered DFT two further paths. The path that is given came from it. The lowest product was also sought by a second search, from new starts.", "zero_point_terms": "They are harmonic, from the vibrations of 18 atoms at and around the reacting bonds, with all the others held. DFT's are from central differences of 0.03 Å, which soften the turning of an X–H, so that a free H₂'s or HF's reads up to about 200i cm⁻¹. "}, "known_errors": ["This sort of step hasn't been checked against measurements. Where 17 saddles from the same search were set against experiments, mostly for small molecules on silicon and metals, r²SCAN+rVV10's energy from the gas was off by 0.38 eV on average (70% of their mean size), and too low in 16. These checks, and any counts of repeated searches, are from calculations in our DFT code, another code. The quickest 26 of 28 steps that were searched afresh in both codes had the same sort of outcome, though in one a search found only a part of the path. Their r²SCAN+rVV10 barriers and other energies differed by a mean 0.018 eV (under 2%), and by at most 0.05 eV but for two reaction energies (0.13 and 0.28 eV), whose searches probably found different products. The other 2 weren't compared.", "In a random 44 steps with a whole barrier, a harder search from another seed moved that by a mean 0.04 eV (3%), and lowered no highest saddle by over 0.05 eV, but in two it found only a barrier 0.3 or 0.5 eV (5 or 48%) higher. Of eight with a partial or stray path, it lowered one by 1.05 eV (75% of those barriers' mean). Of 11 with no barrier, it gave a saddle in one. ", "Energies are electronic ones, extrapolated to no smearing, with no zero-point, thermal or entropy terms and no spin–orbit coupling. They hold for this slab and coverage, and the slab's size wasn't varied for this case."], "doubts": ["Some of these results are doubtful; see the notes after them."], "reacting_bonds": {"mechanism_searched": "The molecule's F goes to Ga. Its H goes to OH, which leaves as H₂O. The proton goes by way of H₂O, which takes it and gives up one of its own.", "site_and_mechanism": "over two atoms that aren't bonded", "bonds_to_form": ["Ga125–F169", "O171–H170", "O155–H172"], "bonds_to_break": ["F169–H170", "O171–H172"], "bonds_free_to_break_or_stay": ["O155–Ga127"]}, "outcome": "One saddle was found on the path. The step's largest rise is from the path's end to the products apart.", "values": [{"quantity": "barrier, for a later part of the step", "definition": "The energy of the saddle less that of the path's start.", "eV": {"r²SCAN+rVV10": 0.03, "HSE06-D3(BJ)": 0.03, "rev-vdW-DF2": 0.04, "RPBE": 0.01}, "agreement": "The slab's 3 methods with dispersion span 0.01 eV.", "zero_point_term_to_add_eV": {"r²SCAN+rVV10": -0.06}}, {"quantity": "saddle's energy from the gas, for a later part of the step", "definition": "The energy of the saddle less that of the reactants apart. It's negative where the saddle lies below the gas's level.", "eV": {"r²SCAN+rVV10": -1.82, "HSE06-D3(BJ)": -1.55, "rev-vdW-DF2": -1.56, "RPBE": -0.76}, "agreement": "The slab's 3 methods with dispersion agree on the sign, and span 0.27 eV, or 15% of r²SCAN+rVV10's value. RPBE, without dispersion, has the same sign as r²SCAN+rVV10.", "zero_point_term_to_add_eV": {"r²SCAN+rVV10": 0.15}}, {"quantity": "reverse barrier, for a part of the step", "definition": "The energy of the saddle less that of the path's end.", "eV": {"r²SCAN+rVV10": 0.14, "HSE06-D3(BJ)": 0.13, "rev-vdW-DF2": 0.09, "RPBE": 0.14}, "agreement": "The slab's 3 methods with dispersion span 0.05 eV, or 36% of r²SCAN+rVV10's value.", "zero_point_term_to_add_eV": {"r²SCAN+rVV10": -0.1}}, {"quantity": "largest rise", "definition": "Each method's own largest rise from one state to a later one, between the reactants and the products, among the states that it calculated. In r²SCAN+rVV10 it's from the path's end to the products apart. In r²SCAN+rVV10 its surface after the step lies 0.57 eV above the lowest product found, so a better way to the gas may need up to that much less.", "eV": {"r²SCAN+rVV10": 2.11, "HSE06-D3(BJ)": 1.9, "rev-vdW-DF2": 1.78, "RPBE": 0.95}, "agreement": "The slab's 3 methods with dispersion span 0.33 eV, or 16% of r²SCAN+rVV10's value.", "zero_point_term_to_add_eV": {"r²SCAN+rVV10": -0.25}}, {"quantity": "adsorption energy", "definition": "The energy of the adsorbed complex less that of the reactants apart. It's negative where the gas binds, before it reacts. Only places near the reacting sites were searched.", "eV": {"r²SCAN+rVV10": -1.49, "HSE06-D3(BJ)": -1.23, "rev-vdW-DF2": -1.25, "RPBE": -0.48}, "agreement": "The slab's 3 methods with dispersion agree on the sign, and span 0.26 eV, or 17% of r²SCAN+rVV10's value. RPBE, without dispersion, has the same sign as r²SCAN+rVV10.", "zero_point_term_to_add_eV": {"r²SCAN+rVV10": 0.18}}, {"quantity": "reaction energy", "definition": "The energy of the products apart less that of the reactants apart. It's negative where the step releases energy. The surface after was relaxed from this path's end, and may not be in its lowest form.", "eV": {"r²SCAN+rVV10": 0.14, "HSE06-D3(BJ)": 0.22, "rev-vdW-DF2": 0.13, "RPBE": 0.04}, "agreement": "The slab's 3 methods with dispersion agree on the sign, and span 0.09 eV, or 64% of r²SCAN+rVV10's value. RPBE, without dispersion, has the same sign as r²SCAN+rVV10.", "zero_point_term_to_add_eV": {"r²SCAN+rVV10": 0.0}}, {"quantity": "reaction energy to the lowest product found", "definition": "The same equation's energy, to the lowest product of a separate search over sites and conformers, which a learned potential proposed and DFT relaxed. No path to that product was calculated. This case's series take this value. Its route or site: over two bonded atoms. In it Ga125 is bonded to F169, O105, O132, O137 and O113; F169 is bonded to Ga125.", "eV": {"r²SCAN+rVV10": -0.42, "HSE06-D3(BJ)": -0.38, "rev-vdW-DF2": -0.38, "RPBE": -0.5}, "agreement": "The slab's 3 methods with dispersion agree on the sign, and span 0.04 eV, or 10% of r²SCAN+rVV10's value. RPBE, without dispersion, has the same sign as r²SCAN+rVV10."}, {"quantity": "reaction energy before anything leaves", "definition": "The energy of the path's end less that of the reactants apart.", "eV": {"r²SCAN+rVV10": -1.97, "HSE06-D3(BJ)": -1.68, "rev-vdW-DF2": -1.66, "RPBE": -0.9}, "agreement": "The slab's 3 methods with dispersion agree on the sign, and span 0.31 eV, or 16% of r²SCAN+rVV10's value. RPBE, without dispersion, has the same sign as r²SCAN+rVV10.", "zero_point_term_to_add_eV": {"r²SCAN+rVV10": 0.25}}, {"quantity": "desorption energy of what leaves", "definition": "The energy of the products apart less that of the path's end. It includes the surface's relaxation afterwards, and no barrier to it was searched for. In r²SCAN+rVV10 its surface after the step lies 0.57 eV above the lowest product found, so a better way to the gas may need up to that much less.", "eV": {"r²SCAN+rVV10": 2.11, "HSE06-D3(BJ)": 1.9, "rev-vdW-DF2": 1.78, "RPBE": 0.95}, "agreement": "The slab's 3 methods with dispersion agree on the sign, and span 0.33 eV, or 16% of r²SCAN+rVV10's value. RPBE, without dispersion, has the same sign as r²SCAN+rVV10.", "zero_point_term_to_add_eV": {"r²SCAN+rVV10": -0.25}}], "notes": ["No rate is given, since the barrier or the vibrations that were calculated don't support one."], "states": {"about": "All of these are r²SCAN+rVV10's, unless a key names another method. An atom's number is its place in the cell, and a bonded neighbour is any atom within about 1.3 times the sum of the covalent radii, which at a saddle can be a mere contact. Energies count from the surface before the step, with any arriving gas far away. An imaginary wavenumber is from DFT's curvature along a direction that the optimiser's model gave, so its size is roughly a lower limit. Stiff vibrations are the harmonic ones above 1300 cm⁻¹, of the atoms around the reacting bonds alone. A slab's gap and edges are those of the whole thin slab at its k-points, surface states and underside included, so they aren't the material's own. Where a molecule has no bound empty level, its LUMO is a state of its box. The dipole is the whole cell's, and is positive where its positive end is on top. Bader's charges are from VASP's smooth valence density, in basins that critic2 found, and in tests lay up to 0.23 e from those of our DFT code (about 6% of Si's, and 10% of H's). ", "in_order": [{"state": "the surface before the step", "is": "a minimum", "lengths_Å": {"O155–Ga127": 1.87}, "stiff_vibrations_per_cm": [3797], "bonded_neighbours_Å": {"Ga125": "O105 1.87, O132 1.89, O153 1.90, O137 1.93, O113 2.07", "Ga127": "O155 1.87, O129 1.88, O107 1.88, O135 1.94, O112 2.06", "O155": "H161 0.96, Ga127 1.87"}, "bader_charges_e": {"Ga125": 1.95, "Ga127": 1.96, "O155": -1.29}, "gap_eV": {"r²SCAN+rVV10": 3.4, "HSE06-D3(BJ)": 4.62}, "band_edges_from_the_vacuum_eV": {"r²SCAN+rVV10": {"highest_filled": -6.92, "lowest_empty": -3.52}, "HSE06-D3(BJ)": {"highest_filled": -7.8, "lowest_empty": -3.18}}, "dipole_e_Å": -0.06}, {"state": "the first arriving gas", "is": "a molecule of HF", "lengths_Å": {"F169–H170": 0.92}, "stiff_vibrations_per_cm": [4055], "bonded_neighbours_Å": {"F169": "H170 0.92", "H170": "F169 0.92"}, "bader_charges_e": {"F169": -0.77, "H170": 0.77}, "homo_lumo_gap_eV": {"r²SCAN+rVV10": 9.72, "HSE06-D3(BJ)": 10.73}}, {"state": "the second arriving gas", "is": "a molecule of H₂O", "lengths_Å": {"O171–H172": 0.96}, "stiff_vibrations_per_cm": [1629, 3778, 3882], "bonded_neighbours_Å": {"O171": "H172 0.96, H173 0.96", "H172": "O171 0.96"}, "bader_charges_e": {"O171": -1.25, "H172": 0.62}, "homo_lumo_gap_eV": {"r²SCAN+rVV10": 7.19, "HSE06-D3(BJ)": 7.95}}, {"state": "the adsorbed complex", "is": "a minimum off the path, the lowest that was found with the gas whole, which may lie at another site", "energy_eV": -1.49, "lengths_Å": {"O171–H170": 1.4, "F169–H170": 1.03, "O171–H172": 0.99, "F169–Ga125": 2.14, "H172–O155": 1.77}, "stiff_vibrations_per_cm": [1353, 1672, 2211, 3209, 3646, 3791], "bonded_neighbours_Å": {"Ga125": "O132 1.89, O105 1.92, O153 1.93, O137 1.95, O113 2.08, F169 2.14", "O155": "H161 0.97, Ga127 1.92", "F169": "H170 1.03, Ga125 2.14", "H170": "F169 1.03", "O171": "H173 0.96, H172 0.99", "H172": "O171 0.99"}, "bader_charges_e": {"Ga125": 2.01, "O155": -1.31, "F169": -0.8, "H170": 0.74, "O171": -1.3, "H172": 0.71, "sum over the atoms from the gas": 0.0}, "gap_eV": {"r²SCAN+rVV10": 3.41, "HSE06-D3(BJ)": 4.64}, "dipole_e_Å": 0.08}, {"state": "the path's start", "is": "a minimum", "energy_eV": -1.86, "lengths_Å": {"Ga125–F169": 1.92, "O171–H170": 1.01, "O155–H172": 1.55, "F169–H170": 1.58, "O171–H172": 1.04, "O155–Ga127": 1.88}, "stiff_vibrations_per_cm": [1328, 1694, 1733, 2178, 2474, 2939, 3761], "bonded_neighbours_Å": {"Ga125": "O132 1.90, O153 1.93, O105 1.96, O137 2.00, O113 2.18, F169 1.92", "Ga127": "O107 1.88, O155 1.88, O129 1.88, O135 1.90, O112 2.14", "O155": "H161 0.97, Ga127 1.88", "F169": "Ga125 1.92", "H170": "O171 1.01", "O171": "H170 1.01, H172 1.04, H173 1.05", "H172": "O171 1.04"}, "bader_charges_e": {"Ga125": 2.02, "Ga127": 1.96, "O155": -1.29, "F169": -0.79, "H170": 0.72, "O171": -1.37, "H172": 0.72, "sum over the atoms from the gas": -0.04}, "gap_eV": {"r²SCAN+rVV10": 3.43, "HSE06-D3(BJ)": 4.65}, "dipole_e_Å": -0.14}, {"state": "the saddle", "is": "a saddle", "energy_eV": -1.82, "lengths_Å": {"Ga125–F169": 1.9, "O171–H170": 0.99, "O155–H172": 1.25, "F169–H170": 1.78, "O171–H172": 1.2, "O155–Ga127": 1.93}, "angles_deg": {"H170–F169–Ga125": 106, "F169–H170–O171": 168, "H172–O171–H170": 112, "O171–H172–O155": 172, "Ga127–O155–H172": 135}, "imaginary_wavenumber_per_cm": 290, "stiff_vibrations_per_cm": [1360, 1683, 1747, 2837, 3322, 3742], "bonded_neighbours_Å": {"Ga125": "F169 1.90, O132 1.91, O153 1.94, O105 1.96, O137 2.01, O113 2.17", "Ga127": "O107 1.87, O129 1.88, O135 1.89, O155 1.93, O112 2.10", "O155": "H161 0.97, H172 1.25, Ga127 1.93", "F169": "Ga125 1.90", "H170": "O171 0.99", "O171": "H170 0.99, H173 1.02, H172 1.20", "H172": "O171 1.20, O155 1.25"}, "bader_charges_e": {"Ga125": 2.02, "Ga127": 1.97, "O155": -1.3, "F169": -0.79, "H170": 0.71, "O171": -1.34, "H172": 0.68}, "gap_eV": {"r²SCAN+rVV10": 3.43, "HSE06-D3(BJ)": 4.65}, "dipole_e_Å": -0.17}, {"state": "the path's end", "is": "a minimum", "energy_eV": -1.97, "lengths_Å": {"Ga125–F169": 1.89, "O171–H170": 0.98, "O155–H172": 0.98, "F169–H170": 1.88, "O171–H172": 2.17, "O155–Ga127": 2.07}, "stiff_vibrations_per_cm": [1623, 1673, 3425, 3527, 3539, 3616], "bonded_neighbours_Å": {"Ga125": "F169 1.89, O132 1.92, O153 1.94, O105 1.97, O137 2.02, O113 2.13", "Ga127": "O107 1.86, O129 1.86, O135 1.88, O112 2.01, O155 2.07", "O155": "H161 0.98, H172 0.98, Ga127 2.07", "F169": "Ga125 1.89", "H170": "O171 0.98", "O171": "H170 0.98, H173 0.98", "H172": "O155 0.98"}, "bader_charges_e": {"Ga125": 2.03, "Ga127": 1.97, "O155": -1.37, "F169": -0.79, "H170": 0.69, "O171": -1.37, "H172": 0.73}, "gap_eV": {"r²SCAN+rVV10": 3.41, "HSE06-D3(BJ)": 4.64}, "dipole_e_Å": -0.12}, {"state": "the surface after the step", "is": "a minimum", "lengths_Å": {"Ga125–F169": 1.87}, "bonded_neighbours_Å": {"Ga125": "F169 1.87, O132 1.91, O153 1.94, O105 1.97, O137 2.04, O113 2.14", "Ga127": "O129 1.82, O107 1.84, O135 1.84, O112 1.90", "F169": "Ga125 1.87"}, "bader_charges_e": {"Ga125": 2.03, "Ga127": 1.9, "F169": -0.78}, "gap_eV": {"r²SCAN+rVV10": 3.3, "HSE06-D3(BJ)": 4.53}, "band_edges_from_the_vacuum_eV": {"r²SCAN+rVV10": {"highest_filled": -7.18, "lowest_empty": -3.88}, "HSE06-D3(BJ)": {"highest_filled": -8.06, "lowest_empty": -3.53}}, "dipole_e_Å": -0.3}, {"state": "the first leaving gas", "is": "a molecule of H₂O", "lengths_Å": {"O155–H172": 0.96}, "stiff_vibrations_per_cm": [1630, 3778, 3881], "bonded_neighbours_Å": {"O155": "H161 0.96, H172 0.96", "H172": "O155 0.96"}, "bader_charges_e": {"O155": -1.22, "H172": 0.61}, "homo_lumo_gap_eV": {"r²SCAN+rVV10": 7.2, "HSE06-D3(BJ)": 7.95}}, {"state": "the second leaving gas", "is": "a molecule of H₂O", "lengths_Å": {"O171–H170": 0.96}, "stiff_vibrations_per_cm": [1634, 3777, 3880], "bonded_neighbours_Å": {"H170": "O171 0.96", "O171": "H170 0.96, H173 0.96"}, "bader_charges_e": {"H170": 0.61, "O171": -1.23}, "homo_lumo_gap_eV": {"r²SCAN+rVV10": 7.2, "HSE06-D3(BJ)": 7.96}}]}, "structures": {"about": "Positions in Å of the reacting groups and the atoms that hold them, with the vacuum along +z. The minima and saddles are r²SCAN+rVV10's. The slab is periodic in its plane, so two bonded atoms may be printed a cell apart.", "the path's start": "O105 4.22 4.03 14.11; O107 4.41 7.90 14.05; O112 7.04 7.95 14.18; O113 1.61 3.87 14.15; Ga125 3.11 3.96 15.72; Ga127 5.45 7.86 15.61; O129 5.86 9.70 15.62; O132 2.79 2.09 15.62; O135 5.82 6.00 15.66; O137 2.78 5.94 15.59; O153 4.69 4.02 16.84; O155 4.52 7.76 17.24; H161 4.61 8.58 17.75; F169 1.99 4.24 17.26; H170 2.31 5.65 17.90; O171 2.42 6.61 18.21; H172 3.26 7.03 17.75; H173 1.56 7.12 17.89", "the saddle": "O105 4.22 4.03 14.11; O107 4.41 7.90 14.04; O112 7.05 7.95 14.18; O113 1.62 3.88 14.15; Ga125 3.11 3.96 15.73; Ga127 5.48 7.86 15.57; O129 5.87 9.70 15.63; O132 2.80 2.08 15.62; O135 5.81 6.00 15.67; O137 2.81 5.95 15.60; O153 4.70 4.03 16.84; O155 4.51 7.81 17.25; H161 4.59 8.64 17.73; F169 1.97 4.22 17.22; H170 2.44 5.77 17.95; O171 2.55 6.72 18.21; H172 3.50 7.22 17.67; H173 1.69 7.17 17.93", "the path's end": "O105 4.20 4.06 14.14; O107 4.38 7.89 14.03; O112 7.04 7.95 14.16; O113 1.62 3.88 14.15; Ga125 3.04 3.98 15.73; Ga127 5.54 7.86 15.48; O129 5.86 9.69 15.62; O132 2.81 2.08 15.60; O135 5.82 6.01 15.72; O137 2.93 5.99 15.67; O153 4.62 4.05 16.86; O155 4.56 7.94 17.31; H161 4.49 8.84 17.67; F169 1.73 4.07 17.09; H170 1.64 5.72 17.98; O171 1.76 6.69 17.97; H172 3.69 7.50 17.42; H173 0.84 7.05 17.95"}, "notes_on_the_results": {"doubts": ["At the path's start F169–H170 parted already. No saddle was located for that, and one may lie higher.", "One of the potential's lowest adsorbed complexes reacted as DFT relaxed it, by this step or another, so there may be a way with no barrier."]}, "run_times": ["search for the step's paths with the learned potential PET-MAD and D3(BJ) (173 atoms): 4,288 s on 16 vCPUs (AMD EPYC).", "starts for a second search with the learned potential PET-MAD and D3(BJ) (173 atoms): 381 s on 8 vCPUs (Intel Xeon).", "searches for saddles and their ends with a learned potential, and not DFT (173 atoms): 226 s on one shared H100.", "single points on a second search's paths with the learned potential PET-MAD and D3(BJ) (173 atoms): 204 s on 4 vCPUs (AMD EPYC).", "r²SCAN+rVV10 relaxation in VASP, with the learned potential PET-MAD choosing the steps, 14 runs (167 to 173 atoms): 746 to 2,639 s each on 32 vCPUs (AMD EPYC, Intel Xeon).", "r²SCAN+rVV10 single point in VASP, after a rough start in RPBE, 17 runs (167 to 173 atoms): 625 to 1,138 s each on 32 vCPUs (AMD EPYC, Intel Xeon).", "r²SCAN+rVV10 relaxation of a molecule in VASP, with the learned potential PET-MAD choosing the steps, 4 runs (2 to 3 atoms): 76 to 125 s each on 8 vCPUs (AMD EPYC).", "r²SCAN+rVV10 single point of a molecule in VASP, after a rough start in RPBE, 4 runs (2 to 3 atoms): 91 to 109 s each on 8 vCPUs (AMD EPYC, Intel Xeon).", "r²SCAN+rVV10 search for saddles and their ends in VASP, with the learned potential PET-MAD choosing the steps (173 atoms): 27,668 s on 32 vCPUs (AMD EPYC).", "search for the lowest product with the learned potential PET-MAD and D3(BJ), 2 runs (170 to 173 atoms): 405 to 577 s each on 16 vCPUs (Intel Xeon).", "first guesses at the step's saddles with the learned potential PET-MAD and D3(BJ) (170 atoms): 369 s on 16 vCPUs (Intel Xeon).", "relaxations with a learned potential, and not DFT (167 atoms): 33 s on one shared H100.", "checks of the proposed structures with the learned potential PET-MAD and D3(BJ) (170 atoms): 41 s on 8 vCPUs (Intel Xeon).", "relaxations with the learned potential PET-MAD and D3(BJ) (167 atoms): 142 s on 8 vCPUs (Intel Xeon).", "rev-vdW-DF2 single point in VASP, after a rough start in RPBE, 7 runs (167 to 173 atoms): 511 to 725 s each on 16 vCPUs (AMD EPYC, Intel Xeon).", "RPBE single point in VASP, after a rough start in RPBE, 7 runs (167 to 173 atoms): 434 to 786 s each on 16 vCPUs (AMD EPYC, Intel Xeon).", "HSE06-D3(BJ) single point in VASP, after a rough start in RPBE, 7 runs (167 to 173 atoms): 1,282 to 4,497 s each on 32 vCPUs (AMD EPYC, Intel Xeon).", "rev-vdW-DF2 single point of a molecule in VASP, after a rough start in RPBE, 4 runs (2 to 3 atoms): 34 to 39 s each on 8 vCPUs (AMD EPYC, Intel Xeon).", "RPBE single point of a molecule in VASP, after a rough start in RPBE, 4 runs (2 to 3 atoms): 16 to 20 s each on 8 vCPUs (AMD EPYC, Intel Xeon).", "HSE06-D3(BJ) single point of a molecule in VASP, after a rough start in RPBE, 4 runs (2 to 3 atoms): 25 to 33 s each on 8 vCPUs (AMD EPYC, Intel Xeon).", "r²SCAN+rVV10 force constants by finite differences in VASP, 6 runs (167 to 173 atoms): 15,572 to 47,504 s each on 32 vCPUs (AMD EPYC).", "r²SCAN+rVV10 force constants by finite differences in VASP, 4 runs (2 to 3 atoms): 263 to 439 s each on 8 vCPUs (AMD EPYC, Intel Xeon)."]}